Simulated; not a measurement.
{"formula": "Rb3Au2I", "space_group": "I4/mmm", "property": "relaxed structure and formation energy", "method": {"name": "r²SCAN", "program": "our DFT code", "known_error": "On alloys and other crystals with few anions or none in our tests, it missed measured formation enthalpies by 0.05 eV per atom and volumes by 1.5% on average. Its competing phases and elements may have used any of our builds. Put on one zero, their energies agreed within 0.13 meV per atom in nine of ten, but about one magnetic run in fifty ended in another state."}, "notes": ["A learned potential took the relaxation's first steps, and DFT finished it. No distortion of lower symmetry was looked for, except any that an order of spins or orbitals brings, so the crystal may be unstable against one.", "The values with spin–orbit coupling rest on a further run, with no atom moved. All the others leave it out. In our tests on six compounds, our DFT code and VASP differed by 0.01 eV per atom on average in the coupling's effect on the formation energy.", "The hull is built from a list of measured and predicted phases of these elements, in the same method. Most of those were relaxed by a learned potential and then loosely by DFT, which in a few left the potential's cell as it was.", "In our tests the cohesive energies of 22 transition metals missed by 0.4 eV per atom on average, and a compound carries its elements' errors in proportion.", "A label such as Rb1 counts that element's sites, in the structure's order.", "The formation energy is relative to bcc Rb, fcc Au and solid I₂.", "Our list of phases has no other structure of this formula, so none was compared.", "In an intermetallic compound, boride, carbide or silicide of a transition metal, the gap in r²SCAN can be too wide as well as too narrow."], "values": {"formation_energy_eV_per_atom": -0.73, "energy_above_hull_meV_per_atom": 64, "cohesive_energy_eV_per_atom": 2.45, "band_gap_eV": 3.05, "gap_is_direct": false, "least_direct_gap_eV": 3.09, "density_g_per_cm3": 4.73, "volume_Å3_per_atom": 45.43, "magnetic_order": "none", "formation_energy_with_spin_orbit_eV_per_atom": -0.68, "band_gap_with_spin_orbit_eV": 2.98, "least_direct_gap_with_spin_orbit_eV": 3.0, "dimensions_of_bonding": 3, "is_polar": false, "nearest_neighbours_Å": {"Rb–Au": 3.47, "Rb–I": 3.57}, "neighbours": {"Rb1": "2 Au at 3.55 Å and 4 I at 3.57 Å", "Rb2": "5 Au (1 at 3.47 and 4 at 3.58 Å) and 1 I at 3.65 Å", "Au": "6 Rb (1 at 3.47, 1 at 3.55 and 4 at 3.58 Å) [octahedron]", "I": "6 Rb (4 at 3.57 and 2 at 3.65 Å) [IRb₆ octahedron]"}, "lowest_mixture_of_other_formulas": [{"formula": "RbAu", "space_group": "Cmcm", "share_of_atoms": 0.667, "formation_energy_eV_per_atom": -0.326, "structure_is_from": "Alexandria"}, {"formula": "RbI", "space_group": "Fm-3m", "share_of_atoms": 0.333, "formation_energy_eV_per_atom": -1.728, "structure_is_from": "the Materials Project"}], "energy_above_that_mixture_meV_per_atom": 64}, "structure": {"cell": {"a": 5.054, "c": 21.341}, "sites": [["Rb", "2a", 0, 0, 0], ["Rb", "4e", 0, 0, 0.3291], ["Au", "4e", 0, 0, 0.1666], ["I", "2b", 0, 0, 0.5]], "relaxed_in": "r²SCAN", "before_relaxation": {"source": "a calculated one from the Alexandria database", "space_group": "I4/mmm", "cell": {"a": 5.131, "c": 21.684}, "sites": [["Rb", "2a", 0, 0, 0], ["Rb", "4e", 0, 0, 0.3298], ["Au", "4e", 0, 0, 0.167], ["I", "2b", 0, 0, 0.5]]}}, "notes_on_the_results": {"notes": ["The RbAu in the mixture lies 24 meV per atom below a measured form, which is in space group Pm-3m (COD 1517938).", "The relaxed crystal is itself among the listed phases, one from Alexandria.", "No moments survive from a start with parallel spins.", "The band gap is indirect, from a point near k = (0.44, 0, 0) to a point near k = (0.47, 0, 0.91). At their nearest, the two edges' k-points lie 0.12 Å⁻¹ apart. The least direct gap lies at a point near k = (0.46, 0, 0.89). Here k is in the reciprocal axes of the conventional cell."]}, "run_times": {"relaxation_and_ground_state": ["The learned potential PET-MAD, first guess at the structure, which DFT may not use (6 atoms): 16 s on 4 vCPUs (Intel Xeon).", "Our DFT code, r²SCAN single point, 2 runs (6 atoms): 2 s (25 k-points) and 7 s (75 k-points, spin-polarised) on 4 vCPUs (AMD EPYC).", "Our DFT code, r²SCAN relaxation, 2 runs (6 atoms): 7 s (144 k-points, 2 steps) and 9 s (75 k-points, 5 steps) on 4 vCPUs (AMD EPYC).", "Our DFT code, r²SCAN single point with band energies, 3 runs (6 atoms, 75 k-points): from 4 s (bands at 25 k-points) to 8 s (bands at 51 k-points) on 4 vCPUs (AMD EPYC), summing to 16 s.", "Our DFT code, r²SCAN+SOC single point with band energies (6 atoms, 25 k-points, bands at 12 k-points): 6 s on 4 vCPUs (AMD EPYC).", "Together these used 4.2 vCPU-minutes."]}}